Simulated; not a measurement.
{"property": "core-level binding energies and their shifts (XPS)", "surface": "hydroxylated wurtzite ZnO(0001), with 5.6 bridging OH per nm²", "species": "What this step leaves on the surface.", "step": "First ligand exchange, on hydroxylated wurtzite ZnO(0001), with 5.6 bridging OH per nm²: SnMe(NMe₂)₃ binds at O–H and loses NMe₂ as HNMe₂", "equation": "O–H* + SnMe(NMe₂)₃ → O–SnMe(NMe₂)₂* + HNMe₂", "notation": "A star marks what is bound to the surface. Me is methyl and NMe₂ is dimethylamido.", "molecules": ["SnMe(NMe₂)₃, tris(dimethylamido)(methyl)tin", "HNMe₂, dimethylamine"], "structure_from": "r²SCAN+rVV10 in our DFT code relaxed it, after a search with a learned potential. In that functional the step's energy is -2.02 eV, where a negative one is downhill. That doesn't show that the step occurs, and the product may have lower forms.", "series": ["Core levels after a step on several surfaces: SnMe(NMe₂)₃ binds at X–H and loses NMe₂ as HNMe₂, changing the surface", "Core levels after a step on hydroxylated wurtzite ZnO(0001), with 5.6 bridging OH per nm²: a precursor of Sn binds at O–H and loses NMe₂ as HNMe₂, changing the rest of the precursor"], "slab": "The slab was cut from the bulk crystal, with 4 bilayers, of which the lowest 2 are held. It has one OH for every two top Zn, at places that were sought with the learned potential PET-MAD and ranked in r²SCAN+rVV10. Its back has H on half of the O, which fills its bands. Here its cell has 54 O, 48 Zn, 26 H, Sn, 5 C and 2 N in all, on 1.08 nm², which makes 0.92 of the added species per nm². The slab is undoped, so the field of the crystal's spontaneous polarisation isn't screened by carriers.", "definition": "A binding energy is the energy that takes one electron out of that atom's core shell, with the other electrons relaxed and the nuclei held, as in the main line of an X-ray photoelectron spectrum (XPS). It counts from the clean face's vacuum level, with the substrate's own lines held where they are on the clean face, as spectra are aligned in practice. A measured spectrum counts from the sample's Fermi level, and so lies several eV lower, so it's the distances between the lines here, the substrate's included, that compare with one. A shift is this line less the other, so that a positive one is a higher binding energy. Its initial-state part is the change in the depth of the shell's Kohn–Sham level without a hole, and its final-state part is the rest, which is negative where the hole is better screened. Satellites, multiplets and vibrations are left out.", "method": "Plane-wave PAW DFT in VASP 6.6.1, in r²SCAN, HSE06 and PBEsol, all on that one structure, with a cutoff of 450 eV, real-space projectors, Gaussian smearing of 0.05 eV, the Γ point, and the Coulomb kernel cut off across the vacuum. The PAW files are O, Zn, H, Sn_d, C and N_GW. Each energy is the difference of two self-consistent total energies, with and without the hole (ΔSCF). The hole is spherical and has no spin, and the rest of the core is frozen. The runs have no spin. The electron leaves the slab. Our own classical correction turns the thin slab, with a hole in every cell, into a thick solid with one hole. It treats the hole as a charge in a layered dielectric (after Komsa and Pasquarello, Phys. Rev. Lett. 110, 095505, 2013), whose permittivity is the slab's own answer to a field in r²SCAN. With a hole the bands' fillings are held, with few or no empty bands, so VASP's warnings of too few bands and of their order are expected. The energy is minimised until a step gains under 3 meV, or for at most 16 steps (twice, if those still gain over 30), in PBEsol from the ground state's orbitals, and then in each other functional from the last one's. That aims at the state which grows out of the ground state, though where the hole pulls an empty level down, electrons can drift into it. Charges are Bader's, from critic2, and count the hole's own. They're only a rough guide to a shift, since a hole makes its atom's basin swell, and the border between two atoms of one element moves easily. So a species' gain of Bader electrons overstates what the hole draws from the slab, most of all where its atom is bonded to the surface. A bond here is a distance within about 0.4 Å of the sum of two covalent radii.", "scale": "The calculation gives only differences, so each functional is made to match one measured line of each element, which no shift depends on: Sn 3d5/2 at 484.9 eV from the Fermi level in white tin (as given by the X-Ray Data Booklet), with HSE06 made to match r²SCAN on SnMe4 gas instead; N 1s at 405.52 eV in NH3 gas (as given by Jana and Herbert, 2023); C 1s at 290.84 eV in CH4 gas (as given by Wang and Chong, 2025); O 1s at 539.9 eV in H2O gas (as given by Ozaki et al., 2016); Zn 2p3/2 at 1021.8 eV from the Fermi level in zinc (as given by the X-Ray Data Booklet), with HSE06 made to match r²SCAN on ZnMe2 gas instead. ", "known_errors": "Our lab check was on OH, water and small molecules on oxides, half of them on TiO₂. r²SCAN missed 14 measured shifts between two lines of one element in one sample by 0.30 eV on average, or 11% of their mean size (HSE06 by 0.31 eV and PBEsol by 0.29 eV), and by 1.1 at most, and had the right sign in 14 of the 14 of 0.2 eV or more. It missed 4 distances between lines of unlike elements by 0.34 eV on average, or 0.16% (HSE06 by 0.26 eV and PBEsol by 0.53 eV), and by 0.5 at most. That met our own marks. It had no case like this one, with such a species on this sort of substrate, so these values' errors may be larger. The scale of Sn and Zn is set in a metallic crystal, and carries over to other materials less well. On such scales r²SCAN's binding energies of gases were off from measurements by -0.1 to +0.1 eV for Sn, -1.2 to -0.3 eV for Ti, -1.1 to -0.3 eV for Cr, +0.3 to +0.4 eV for Fe and +0.2 to +0.9 eV for Co (at most 0.3%), and no other element was tested. A distance between such a line and another element's has that error too, and shifts between like compounds should be surer. On the molecules by which we chose the PAW files, r²SCAN's shifts differed on average from those of all-electron PySCF, whose whole core relaxes, by 0.03 eV for Sn (1%; 5 molecules; 0.17 eV in the final-state part alone), 0.04 eV for N (1%; 8 molecules; 0.02 eV in the final-state part alone), 0.05 eV for C (1%; 10 molecules; 0.03 eV in the final-state part alone), 0.03 eV for O (2%; 8 molecules; 0.05 eV in the final-state part alone) and 0.14 eV for Zn (6%; 3 molecules; 0.29 eV in the final-state part alone). In tests on a few insulators and semiconductors, a line moved by 0.03 eV on average and 0.16 at most with the holes twice as far apart, at the same coverage (21 holes, in PBEsol); by 0.03 eV on average and 0.10 at most with a thicker slab (9 holes, in PBEsol); by 0.01 eV on average and 0.08 at most with a finer k-mesh (15 holes, in PBEsol); by 0.03 eV on average and 0.13 at most with a cutoff of 600 eV and exact projectors (9 holes, in r²SCAN). Between our thin slabs of one compound, the distance of the substrate's own lines from each other varies by up to about 0.4 eV (0.7 in SrTiO₃). No shift of a surface species from a free molecule was checked against measurements, and such a one also has the error of the face's vacuum level. The lines are for this coverage, and include the field of the species in the other cells. In three PBEsol tests outside metals, a quarter of the coverage moved a line by 0.14 to 0.37 eV, or 14 to 27% of the species' change to the vacuum level. A line also depends on its structure: bonds 0.02 Å shorter moved one molecule's Hf 4f by 0.22 eV.", "substrate": {"about": "Its own lines are of a hole on one atom near the clean slab's middle, which is only 5 Å under its outermost atoms, moved by their initial-state shifts to the mean of that element's atoms there.", "doubt": "This polar slab has a field of its own, which tilted the inner levels by about 0.14 eV a bilayer in a PBEsol test of one ending. That lowers the top's lines against the substrate's own by roughly 0.2 eV, which isn't taken out, and can be most of a shift.", "binding_energy_eV": {"Zn 2p3/2": {"r²SCAN": 1024.07, "HSE06": 1024.06, "PBEsol": 1024.09}, "O 1s": {"r²SCAN": 533.28, "HSE06": 533.11, "PBEsol": 533.52}}, "standard_deviation_of_those_atoms'_levels_in_r²SCAN_eV": {"Zn": 0.13, "O": 0.07}, "electronic_permittivity_in_the_slab's_middle_in_r²SCAN": 4.6, "change_of_the_vacuum_level_from_the_clean_face's_in_r²SCAN_eV": 0.82}, "lines": [{"line": "Sn 3d5/2", "atom": "Sn1", "which_is": "Sn in C5H15N2Sn, bonded to C and 2 N, and to 2 O of the surface", "atoms_like_it_with_itself": 1, "bond_lengths_ang": {"C": [2.16], "N": [2.18, 2.26], "surface O": [1.95, 2.11]}, "height_over_the_clean_face's_outermost_heavy_atom_ang": 1.5, "binding_energy_eV": {"r²SCAN": 489.29, "HSE06": 489.35, "PBEsol": 489.14}, "shifts": [{"from": "free SnMe(NMe2)3's Sn bonded to 3 N and C", "eV": {"r²SCAN": -2.18, "HSE06": -2.19, "PBEsol": -2.2}, "initial-state_part_in_r²SCAN_eV": -1.18, "final-state_part_in_r²SCAN_eV": -1.0}], "in_r²SCAN": {"bader_charge_without_and_with_the_hole_e": [2.1, 2.3], "species'_gain_of_bader_electrons_with_the_hole": 0.34, "correction_for_the_hole's_images_already_included_eV": 3.32}}, {"line": "N 1s", "atom": "N2", "which_is": "N in C5H15N2Sn, bonded to 2 C and Sn, and to Zn of the surface", "atoms_like_it_with_itself": 1, "bond_lengths_ang": {"C": [1.46, 1.47], "Sn": [2.26], "surface Zn": [2.04]}, "height_over_the_clean_face's_outermost_heavy_atom_ang": 0.9, "binding_energy_eV": {"r²SCAN": 401.58, "HSE06": 401.6, "PBEsol": 401.76}, "shifts": [{"from": "free SnMe(NMe2)3's N bonded to 2 C and Sn", "eV": {"r²SCAN": -1.65, "HSE06": -1.7, "PBEsol": -1.65}, "initial-state_part_in_r²SCAN_eV": -0.44, "final-state_part_in_r²SCAN_eV": -1.21}], "in_r²SCAN": {"bader_charge_without_and_with_the_hole_e": [-1.23, -1.18], "species'_gain_of_bader_electrons_with_the_hole": 0.27, "correction_for_the_hole's_images_already_included_eV": 3.24}}, {"line": "C 1s", "atom": "C3", "which_is": "C in C5H15N2Sn, bonded to 3 H and N", "atoms_like_it_with_itself": 4, "bond_lengths_ang": {"H": [1.1, 1.1, 1.1], "N": [1.45]}, "height_over_the_clean_face's_outermost_heavy_atom_ang": 2.5, "binding_energy_eV": {"r²SCAN": 289.02, "HSE06": 289.04, "PBEsol": 289.01}, "shifts": [{"from": "free SnMe(NMe2)3's C bonded to 3 H and N", "eV": {"r²SCAN": -1.85, "HSE06": -1.85, "PBEsol": -1.84}, "initial-state_part_in_r²SCAN_eV": -0.74, "final-state_part_in_r²SCAN_eV": -1.11}], "in_r²SCAN": {"bader_charge_without_and_with_the_hole_e": [0.37, -0.76], "species'_gain_of_bader_electrons_with_the_hole": 0.16, "range_of_the_like_atoms'_initial-state_shifts_from_this_one_eV": [-0.28, 0.1], "correction_for_the_hole's_images_already_included_eV": 3.45}}, {"line": "N 1s", "atom": "N4", "which_is": "N in C5H15N2Sn, bonded to 2 C and Sn", "atoms_like_it_with_itself": 1, "bond_lengths_ang": {"C": [1.45, 1.46], "Sn": [2.18]}, "height_over_the_clean_face's_outermost_heavy_atom_ang": 1.6, "binding_energy_eV": {"r²SCAN": 400.92, "HSE06": 400.95, "PBEsol": 401.09}, "shifts": [{"from": "free SnMe(NMe2)3's N bonded to 2 C and Sn", "eV": {"r²SCAN": -2.31, "HSE06": -2.35, "PBEsol": -2.31}, "initial-state_part_in_r²SCAN_eV": -1.19, "final-state_part_in_r²SCAN_eV": -1.12}], "in_r²SCAN": {"bader_charge_without_and_with_the_hole_e": [-1.23, -1.18], "species'_gain_of_bader_electrons_with_the_hole": 0.21, "correction_for_the_hole's_images_already_included_eV": 3.38}}, {"line": "C 1s", "atom": "C5", "which_is": "C in C5H15N2Sn, bonded to 3 H and Sn", "atoms_like_it_with_itself": 1, "bond_lengths_ang": {"H": [1.09, 1.09, 1.09], "Sn": [2.16]}, "height_over_the_clean_face's_outermost_heavy_atom_ang": 3.6, "binding_energy_eV": {"r²SCAN": 287.6, "HSE06": 287.66, "PBEsol": 287.66}, "shifts": [{"from": "free SnMe(NMe2)3's C bonded to 3 H and Sn", "eV": {"r²SCAN": -2.33, "HSE06": -2.33, "PBEsol": -2.33}, "initial-state_part_in_r²SCAN_eV": -1.29, "final-state_part_in_r²SCAN_eV": -1.04}], "in_r²SCAN": {"bader_charge_without_and_with_the_hole_e": [-0.41, -1.22], "species'_gain_of_bader_electrons_with_the_hole": 0.23, "correction_for_the_hole's_images_already_included_eV": 3.57}}, {"line": "O 1s", "atom": "O6", "which_is": "surface O bonded to H and Zn, and to Sn of the species", "atoms_like_it_with_itself": 1, "bond_lengths_ang": {"H": [0.96], "Zn": [2.04], "species Sn": [2.11]}, "height_over_the_clean_face's_outermost_heavy_atom_ang": 0.6, "binding_energy_eV": {"r²SCAN": 535.15, "HSE06": 535.1, "PBEsol": 535.13}, "shifts": [{"from": "the substrate's own line", "eV": {"r²SCAN": 1.87, "HSE06": 1.99, "PBEsol": 1.6}, "initial-state_part_in_r²SCAN_eV": 0.89, "final-state_part_in_r²SCAN_eV": 0.98}], "in_r²SCAN": {"bader_charge_without_and_with_the_hole_e": [-1.28, -0.81], "correction_for_the_hole's_images_already_included_eV": 3.19}}, {"line": "Zn 2p3/2", "atom": "Zn7", "which_is": "surface Zn bonded to 3 O, and to N of the species", "atoms_like_it_with_itself": 1, "bond_lengths_ang": {"O": [1.96, 2.02, 2.05], "species N": [2.04]}, "height_over_the_clean_face's_outermost_heavy_atom_ang": -1.1, "binding_energy_eV": {"r²SCAN": 1024.28, "HSE06": 1024.31, "PBEsol": 1024.23}, "shifts": [{"from": "the substrate's own line", "eV": {"r²SCAN": 0.21, "HSE06": 0.25, "PBEsol": 0.14}, "initial-state_part_in_r²SCAN_eV": 0.2, "final-state_part_in_r²SCAN_eV": 0.01}], "in_r²SCAN": {"bader_charge_without_and_with_the_hole_e": [1.25, 1.82], "correction_for_the_hole's_images_already_included_eV": 3.03}}, {"line": "O 1s", "atom": "O8", "which_is": "surface O bonded to Zn, and to Sn of the species", "atoms_like_it_with_itself": 1, "bond_lengths_ang": {"Zn": [1.93], "species Sn": [1.95]}, "hydrogen_bonds": ["accepted from O, 1.97 Å from the H"], "height_over_the_clean_face's_outermost_heavy_atom_ang": 0.4, "binding_energy_eV": {"r²SCAN": 532.3, "HSE06": 532.19, "PBEsol": 532.53}, "shifts": [{"from": "the substrate's own line", "eV": {"r²SCAN": -0.97, "HSE06": -0.92, "PBEsol": -1.0}, "initial-state_part_in_r²SCAN_eV": -1.03, "final-state_part_in_r²SCAN_eV": 0.06}], "in_r²SCAN": {"bader_charge_without_and_with_the_hole_e": [-1.25, -0.78], "correction_for_the_hole's_images_already_included_eV": 3.18}}, {"line": "Zn 2p3/2", "atom": "Zn9", "which_is": "surface Zn bonded to 4 O", "atoms_like_it_with_itself": 1, "bond_lengths_ang": {"O": [1.96, 2.02, 2.04, 2.06]}, "height_over_the_clean_face's_outermost_heavy_atom_ang": -1.2, "binding_energy_eV": {"r²SCAN": 1024.41, "HSE06": 1024.46, "PBEsol": 1024.34}, "shifts": [{"from": "the substrate's own line", "eV": {"r²SCAN": 0.34, "HSE06": 0.4, "PBEsol": 0.25}, "initial-state_part_in_r²SCAN_eV": 0.14, "final-state_part_in_r²SCAN_eV": 0.2}], "in_r²SCAN": {"bader_charge_without_and_with_the_hole_e": [1.29, 1.85], "correction_for_the_hole's_images_already_included_eV": 2.99}}, {"line": "Zn 2p3/2", "atom": "Zn10", "which_is": "surface Zn bonded to 4 O", "atoms_like_it_with_itself": 1, "bond_lengths_ang": {"O": [1.95, 1.95, 1.99, 2.17]}, "height_over_the_clean_face's_outermost_heavy_atom_ang": -1.4, "binding_energy_eV": {"r²SCAN": 1024.75, "HSE06": 1024.82, "PBEsol": 1024.67}, "shifts": [{"from": "the substrate's own line", "eV": {"r²SCAN": 0.68, "HSE06": 0.75, "PBEsol": 0.58}, "initial-state_part_in_r²SCAN_eV": 0.53, "final-state_part_in_r²SCAN_eV": 0.15}], "in_r²SCAN": {"bader_charge_without_and_with_the_hole_e": [1.29, 1.85], "correction_for_the_hole's_images_already_included_eV": 2.98}}], "agreement_of_the_functionals": {"shifts_whose_sign_they_agree_on": 10, "shifts_whose_sign_they_disagree_on": 0, "their_mean_span": "0.10 eV, or 7% of the shifts' mean size"}, "clean_face's_top_atoms'_binding_energies_in_r²SCAN_eV": ["O bonded to H and 3 Zn, 0.0 Å deep: 534.63", "Zn bonded to 5 O, 1.1 Å deep: 1024.53", "Zn bonded to 4 O, 1.4 Å deep: 1024.38", "O bonded to 4 Zn, 1.7 Å deep: 533.29", "O bonded to 4 Zn, 2.1 Å deep: 533.06"], "structure": {"about": "In Å, with z along the outward normal. The atoms with lines are numbered, and the rest of the species and the slab's nearest atoms follow.", "cell_ang": [[11.174, 0.0, 0.0], [-5.587, 9.677, 0.0], [0.0, 0.0, 25.0]], "atoms": ["Sn1 0.00 0.00 0.00", "N2 2.10 -0.57 -0.64", "C3 -2.86 -0.64 0.98", "N4 -2.16 0.26 0.08", "C5 0.45 -0.01 2.12", "O6 -0.49 -1.85 -0.90", "Zn7 2.12 -0.26 -2.65", "O8 0.23 1.59 -1.10", "Zn9 2.00 3.08 -2.74", "Zn10 2.12 -3.64 -2.88", "H 0.96 0.92 2.37", "H 1.10 -0.85 2.37", "H -0.47 -0.09 2.70", "C 3.03 0.40 -0.05", "C 2.50 -1.90 -0.22", "H 2.72 1.42 -0.31", "H 3.06 0.32 1.05", "H 4.05 0.24 -0.41", "H 3.52 -2.15 -0.57", "H 1.80 -2.65 -0.60", "H 2.51 -2.00 0.88", "C -2.39 1.62 0.54", "H -1.99 2.34 -0.19", "H -1.91 1.84 1.51", "H -3.46 1.83 0.68", "H -2.68 -1.69 0.74", "H -3.95 -0.48 0.92", "H -2.59 -0.50 2.05", "H -1.40 -2.00 -0.65", "H 6.40 1.41 -0.59", "Zn -0.64 1.39 -2.81", "O 3.18 -5.21 -3.33", "O 0.31 -3.39 -3.57", "O 0.34 -0.25 -3.47", "O 0.29 2.87 -3.69", "H 0.61 3.51 -0.88", "O 3.10 -1.96 -3.27", "O 3.05 1.43 -3.22", "O 3.13 4.70 -3.26", "Zn -0.64 -1.82 -2.93", "O 0.91 4.25 -1.44", "O 1.10 -5.05 -1.58", "H 6.51 -2.12 -0.59", "H 1.02 -4.98 -0.63", "O 6.48 1.39 -1.54", "Zn 5.05 -1.92 -2.91", "Zn -0.50 4.47 -2.86", "Zn 4.99 1.38 -2.90", "O 6.64 -1.96 -1.53", "Zn 7.58 -0.20 -2.49", "Zn 5.05 4.65 -2.89", "Zn 1.97 -6.75 -2.67"]}, "run_times": ["the ground state of a slab in VASP, in PBEsol and then r²SCAN and then HSE06, with its answer to a field (136 atoms): 2,268 s on 16 vCPUs (AMD EPYC).", "a core hole of a slab in VASP, in PBEsol and then r²SCAN and then HSE06, 10 runs (136 atoms): 1,028 to 2,229 s each on 16 vCPUs (AMD EPYC, Intel Xeon)."]}